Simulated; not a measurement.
{"formula": "CsKNa2Li12Si4O16", "space_group": "I4/m", "property": "large polarons", "method": {"name": "r²SCAN, by Fröhlich's model and Feynman's solution of it, from the band masses, the Born charges and the vibrations at Γ", "program": "dft", "known_error": "In our tests on six simple semiconductors and halides, the electrons' coupling lay within 20% of the value that follows from measurements in five (listed by Devreese, arXiv:cond-mat/0004497) and was half of it in CuCl (whose measured phonon we took from memory), and holes, edges of d or f bands and compounds of Pb, Bi or Po weren't tested."}, "notes": ["Masses are in electron masses, at the polar phonons' energy from each band edge, and α is the Fröhlich coupling. The model leaves out short-range forces, which can trap a carrier whatever its α.", "Here k is in the reciprocal vectors of the cell that is given.", "The remaining notes are on the crystal's structure and ground state.", "The gap in r²SCAN is typically 20 to 30% too narrow, by our tests."], "caution": "Some of these results are doubtful; see the notes after them.", "structure": {"cell": {"a": 10.995, "c": 6.363}, "sites": [["Cs", "2a", 0, 0, 0], ["K", "2b", 0, 0, 0.5], ["Na", "4d", 0, 0.5, 0.25], ["Li", "8h", 0.0747, 0.289, 0], ["Li", "16i", 0.1135, 0.7572, 0.2585], ["Si", "8h", 0.2142, 0.5789, 0], ["O", "8h", 0.0979, 0.6716, 0], ["O", "8h", 0.1626, 0.4383, 0], ["O", "16i", 0.0956, 0.2058, 0.2846]], "relaxed_in": "r²SCAN", "starting_structure": "a calculated one from the Materials Project"}, "values": {"electron_frohlich_coupling": 3.38, "electron_polaron_binding_meV": 198, "electron_polaron_mass_m_e": 1.1, "hole_frohlich_coupling": 9.1, "hole_polaron_binding_meV": null, "hole_polaron_mass_m_e": null, "mean_longitudinal_polar_phonon_meV": 56}, "ground_state": {"method": "r²SCAN", "program": "dft", "energy_above_hull_meV_per_atom": 0, "magnetic_order": "none"}, "notes_on_the_results": {"notes": ["ε∞ is 2.63 and ε₀ is 9.74, and 1/ε∞ − 1/ε₀, as a mean over directions, is 0.276. The longitudinal polar modes that screen most lie between 20 and 125 meV. One mean stands for them only roughly.", "Electrons, at Γ: the conductivity mass is 0.54, and α uses ⟨√m⟩² = 0.54. Summed over the polar modes, α is 3.38, and with a mean phonon of 56 meV the length √(ħ/2mω) is 11.2 Å. The polaron is bound by 198 meV, and its mass is 1.1.", "Holes, at a point near k = (0, 0, 0.33): the conductivity mass is 3.9, and α uses ⟨√m⟩² = 3.9. Summed over the polar modes, α is 9.10, and with a mean phonon of 56 meV the length √(ħ/2mω) is 4.2 Å. The polaron is bound by 653 meV, and its mass is 260. The polaron's binding and mass count as no value, since so strongly coupled a carrier may well trap itself and hop, which a large polaron's model doesn't describe."]}, "run_times": {"this_property": ["r²SCAN DFPT Γ-point phonons, permittivity and Born charges with their ground state (36 atoms, 32 k-points, further k-points of its own for the field's response): 69 s on 16 vCPUs (AMD EPYC).", "r²SCAN single point with band energies, 2 runs (36 atoms, 32 k-points): 10 s (bands at 49 k-points) and 13 s (bands at 98 k-points) on 16 vCPUs (AMD EPYC).", "Together these used 25 vCPU-minutes."]}}